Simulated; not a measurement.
{"formula": "AgAuS4", "space_group": "P2/c", "property": "large polarons", "method": {"name": "r²SCAN, by Fröhlich's model and Feynman's solution of it, from the band masses, the Born charges and the vibrations at Γ", "program": "dft", "known_error": "In our tests on six simple semiconductors and halides, the electrons' coupling lay within 20% of the value that follows from measurements in five (listed by Devreese, arXiv:cond-mat/0004497) and was half of it in CuCl (whose measured phonon we took from memory), and holes, edges of d or f bands and compounds of Pb, Bi or Po weren't tested."}, "notes": ["Spin–orbit coupling is left out. Where an edge is made of the levels of Au, other than s levels, it can change that carrier's mass severalfold, and the other values change with the mass.", "Masses are in electron masses, at the polar phonons' energy from each band edge, and α is the Fröhlich coupling. The model leaves out short-range forces, which can trap a carrier whatever its α.", "Here k is in the reciprocal vectors of the cell that is given.", "The remaining notes are on the crystal's structure and ground state.", "r²SCAN puts Cu's and Ag's filled d levels too high, so such a compound's gap is typically 0.6 to 1.1 eV too narrow, and can close."], "caution": "Some of these results are doubtful; see the notes after them.", "values": {"electron_frohlich_coupling": null, "electron_polaron_binding_meV": null, "electron_polaron_mass_m_e": null, "hole_frohlich_coupling": null, "hole_polaron_binding_meV": null, "hole_polaron_mass_m_e": null, "mean_longitudinal_polar_phonon_meV": null}, "structure": {"cell": {"a": 8.051, "b": 4.242, "c": 8.661, "beta": 121.95}, "sites": [["Ag", "2e", 0, 0.0151, 0.25], ["Au", "2b", 0.5, 0.5, 0], ["S", "4g", 0.2184, 0.4264, 0.2014], ["S", "4g", 0.2973, 0.1612, 0.0512]], "relaxed_in": "r²SCAN", "starting_structure": "a calculated one from the Open Quantum Materials Database"}, "ground_state": {"method": "r²SCAN", "program": "dft", "energy_above_hull_meV_per_atom": 14, "magnetic_order": "none"}, "notes_on_the_results": {"notes": ["A polar vibration is so soft that the coupling depends on small errors in the forces. The lowest polar one lies at 59 cm⁻¹, and its kinetic energy is 70% Ag and 24% Au. Adding (2.5 meV)² to the square of each vibration's energy changes the coupling by more than our limit of 8%.", "ε∞ is 11.87 and ε₀ is 14.2, and 1/ε∞ − 1/ε₀, as a mean over directions, is 0.0141. The longitudinal polar modes that screen most lie between 8 and 37 meV. One mean stands for them only roughly. Of all this, only ε∞ counts as a value.", "Electrons, at the zone-boundary point k = (0, 0.5, 0): the conductivity mass is 0.32, and α uses ⟨√m⟩² = 0.33. Summed over the polar modes, α is 0.27, and with a mean phonon of 14 meV the length √(ħ/2mω) is 28.7 Å. The polaron is bound by 3.8 meV, and its mass is 0.33. Another valley at a point near k = (0.25, 0.16, −0.42), 0.11 eV further from the gap, is left out. None of these numbers for the electrons counts as a value, since they rest on that soft vibration.", "Holes, at a point near k = (0.02, 0.5, 0.46): the conductivity mass is 0.59, and α uses ⟨√m⟩² = 0.63, over 2 bands. Summed over the polar modes, α is 0.37, and with a mean phonon of 14 meV the length √(ħ/2mω) is 21.0 Å. The polaron is bound by 5.2 meV, and its mass is 0.63. By direction and band, the masses run from about 0.30 to 1.0 or more, so one mass stands for them only roughly. None of these numbers for the holes counts as a value, since they rest on that soft vibration.", "With so narrow a calculated gap, ε∞ and a light band's mass can be far off, and the polarons' values with them."]}, "run_times": {"this_property": ["r²SCAN DFPT Γ-point phonons, permittivity and Born charges with their ground state (12 atoms, 96 k-points, further k-points of its own for the field's response): 2.8 min on 16 vCPUs (Intel Xeon).", "r²SCAN single point with band energies, 2 runs (12 atoms, 96 k-points): 6 s (bands at 105 k-points) and 22 s (bands at 197 k-points) on 16 vCPUs.", "r²SCAN single point with band energies, 4 runs (12 atoms, 96 k-points): from 18 s (bands at 1 k-point) to 28 s (bands at 30 k-points) on 4 vCPUs (Intel Xeon), summing to 1.7 min.", "Together these used 58 vCPU-minutes."]}}